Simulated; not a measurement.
{"formula": "Ta2Mo2O11", "space_group": "R-3m", "property": "one free layer's structure and bands, and the energy to peel it off the crystal", "method": {"name": "r²SCAN+rVV10, with HSE06 for the gap that is marked so", "program": "dft", "known_error": "In our tests its exfoliation energies lay within the wide scatter of measurements for three crystals and 35% under the one measurement for a fourth, the gaps of 11 monolayers were on average a fifth narrower than tunnelling spectra give on a substrate (which itself narrows them), and the ionisation energies of three dichalcogenides were within 0.15 eV of the usual values on a substrate, so that with the narrow gaps their affinities came out 0.4 to 0.6 eV too large, while wide-gap BN's ionisation energy was 1.5 eV too small. Those tests were all without HSE06."}, "notes": ["The layer's other figures leave out spin–orbit coupling.", "The shortest contact between the crystal's layers is O–O.", "The layer was relaxed with about 14 Å of vacuum between its images, keeping its symmetry, and wasn't tested for distortions or unstable vibrations. Its cell is converged to about 0.3% by its stress, with any steps made between relaxations in fixed cells.", "The space group and the ground state are the bulk crystal's, as are the sizes of the errors in the later notes, though their warnings about the method hold for the layer too.", "The remaining notes are on the crystal's structure and ground state.", "In a wide-gap oxide of Ti, V, Nb, Ta, Mo or W, the gap in r²SCAN+rVV10 is typically 0 to 15% below the measured edge of absorption, by our tests.", "With spin–orbit coupling a gap in r²SCAN+rVV10 is usually too narrow, so it needn't be nearer the real one than the gap without."], "caution": "Some of these results are doubtful; see the notes after them.", "values": {"exfoliation_energy_meV_per_Å2": 31.6, "exfoliation_energy_meV_per_atom": 58, "layer_band_gap_eV": 3.24, "layer_gap_is_direct": true, "layer_valence_top_at": "Γ", "layer_conduction_bottom_at": "Γ", "layer_band_gap_hse06_eV": 4.19, "layer_band_gap_with_spin_orbit_eV": 3.11, "layer_ionisation_energy_eV": 8.98, "layer_electron_affinity_eV": 5.75, "layer_magnetic_order": "none", "layer_thickness_between_outermost_nuclei_Å": 9.1, "layer_strain_when_freed_percent": 0.4, "layer_spacing_in_the_crystal_Å": 8.31, "shortest_contact_between_layers_Å": 3.17}, "structure": {"free_layer": {"layer_group_in_its_standard_setting": "p-3m1", "cell": {"a": 5.663, "b": 5.663, "gamma": 120.0}, "columns": ["element", "x", "y", "height_Å"], "atoms": [["Ta", 0.6667, 0.3333, -0.988], ["Ta", 0.3333, 0.6667, 0.988], ["Mo", 0.0, 0.0, -2.873], ["Mo", 0.0, 0.0, 2.873], ["O", 0.0, 0.0, -4.55], ["O", 0.345, 0.1725, -2.277], ["O", 0.8275, 0.1725, -2.277], ["O", 0.8275, 0.655, -2.277], ["O", 0.0, 0.5, 0.0], ["O", 0.5, 0.0, 0.0], ["O", 0.5, 0.5, 0.0], ["O", 0.1725, 0.345, 2.277], ["O", 0.1725, 0.8275, 2.277], ["O", 0.655, 0.8275, 2.277], ["O", 0.0, 0.0, 4.55]], "relaxed_in": "r²SCAN+rVV10"}, "bulk_crystal": {"cell": {"a": 5.639, "c": 24.923}, "sites": [["Ta", "6c", 0, 0, 0.127], ["Mo", "6c", 0, 0, 0.3842], ["O", "6c", 0, 0, 0.3159], ["O", "9d", 0.5, 0, 0.5], ["O", "18h", 0.1615, 0.8385, 0.0751]], "relaxed_in": "r²SCAN+rVV10", "starting_structure": "a calculated one from the Materials Project"}}, "ground_state": {"method": "r²SCAN+rVV10", "program": "dft", "energy_above_hull_meV_per_atom": 16, "magnetic_order": "none"}, "notes_on_the_results": {"notes": ["Where the edges lie is less sure than the gap, since other valleys may come close.", "In HSE06, by the DFT code, at the same positions and without spin–orbit coupling, the layer's gap is 4.19 eV, direct or nearly so. The crystal's gap in HSE06 is 4.06 eV.", "In the DFT code's r²SCAN+rVV10, the layer's gap is 3.11 eV with spin–orbit coupling and 3.24 eV without."]}, "run_times": {"this_property": ["r²SCAN+rVV10 single point, 4 runs (15 atoms): from 11 s to 20 s (both of those: 16 k-points, cell with vacuum) on 4 vCPUs, summing to 62 s.", "r²SCAN+rVV10 single point (15 atoms, 4×4×4 k-mesh): 7 s on 16 vCPUs (AMD EPYC).", "r²SCAN+rVV10 relaxation in a fixed cell, 3 runs (15 atoms, 16 k-points, cell with vacuum, 4 steps): 23 to 35 s each on 16 vCPUs (AMD EPYC), summing to 90 s.", "r²SCAN+rVV10 single point with band energies, 2 runs (15 atoms, 16 k-points, bands at 33 k-points, cell with vacuum): 16 to 31 s each on 16 vCPUs (AMD EPYC).", "r²SCAN+rVV10 single point with band energies, 2 runs (15 atoms, 16 k-points, bands at 8 k-points, cell with vacuum): 12 to 15 s each on 4 vCPUs (AMD EPYC).", "HSE06 single point with band energies, 2 runs (15 atoms): 22 s (25 k-points, bands at 1 k-point) and 1.7 min (16 k-points, bands at 2 k-points, cell with vacuum) on 16 vCPUs (AMD EPYC).", "r²SCAN+rVV10+SOC single point with band energies, 2 runs (15 atoms, 16 k-points, cell with vacuum): 66 s (bands at 9 k-points) and 1.9 min (with a search for the band edges) on 16 vCPUs (AMD EPYC).", "Together these used 2.1 vCPU-hours."]}}